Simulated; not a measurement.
{"formula": "K2UPuN4", "space_group": "P2/m", "property": "Bader charges", "method": {"name": "r²SCAN, with Bader's analysis of the density", "program": "our DFT code", "known_error": "In our tests on over 100 crystals, our DFT code's and VASP's mean charges of an element differed by 0.01 e in the median, and by about 0.3 e at most, in perchlorates, where our DFT code's match a calculation with all the electrons."}, "notes": ["A Bader charge is not an oxidation state: in a salt it's usually smaller, and in an alloy it also counts how the atoms share the space.", "Our own script averages the atoms' charges, and gives any maximum of the density on a bond between two like atoms of a non-metal or metalloid to those atoms.", "The values leave out spin–orbit coupling.", "The remaining notes are on the crystal's structure and ground state.", "A partly filled 5f shell has several states in r²SCAN, and a calculation can end in one that is up to 0.1 eV per atom above the lowest, with another gap and another ranking of the magnetic orders. In our tests against measurement, r²SCAN bound U₂N₃ too strongly, by 0.12 to 0.15 eV per atom, though it had UN's formation energy right.", "r²SCAN puts the filled 5f levels of plutonium too high and the empty ones too low, so the real gap may be much wider than r²SCAN's.", "With spin–orbit coupling a gap in r²SCAN is usually too narrow, so it needn't be nearer the real one than the gap without.", "r²SCAN can choose the wrong magnetic order, or give one to a crystal that really has none."], "caution": "The crystal's structure or ground state is in some doubt; see the notes after the results.", "structure": {"cell": {"a": 6.104, "b": 3.536, "c": 6.684, "beta": 108.08}, "sites": [["K", "1a", 0, 0, 0], ["K", "1e", 0.5, 0.5, 0], ["U", "1f", 0, 0.5, 0.5], ["Pu", "1g", 0.5, 0, 0.5], ["N", "2m", 0.204, 0, 0.6641], ["N", "2n", 0.2611, 0.5, 0.3409]], "relaxed_in": "r²SCAN", "starting_structure": "a calculated one from the Alexandria database"}, "values": {"mean_charges_e": {"K": 0.77, "U": 2.46, "Pu": 2.05, "N": -1.51}, "mean_basin_volumes_Å3": {"K": 19.7, "U": 16.1, "Pu": 17.7, "N": 16.0}}, "ground_state": {"method": "r²SCAN", "program": "our DFT code", "energy_above_hull_meV_per_atom": 0, "magnetic_order": "ferromagnetic", "kind_of_order_is_decided_in_this_method": false}, "notes_on_the_results": {"notes": ["The remaining notes are on the crystal's structure and ground state.", "The ground state's moments on plutonium are the spins alone, without the orbital moments that spin–orbit coupling brings. The real moments on plutonium, and their order, may be quite different, or they may vanish.", "The magnetic order is undecided, since the states that were compared may fill their orbitals differently."]}, "run_times": {"this_property": ["Our DFT code, r²SCAN single point with Bader charges (8 atoms, 616 k-points, spin-polarised): 7.9 min on 16 vCPUs (Intel Xeon)."]}}